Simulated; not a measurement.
{"formula": "Pb2ZrTiO6", "space_group": "I4mm", "property": "effective masses", "method": {"name": "r²SCAN without spin–orbit coupling or phonons, as the bare bands' conductivity masses, averaged over each edge's carriers at 300 K", "program": "The DFT code and BoltzTraP2 26.3.1", "known_error": "Without spin–orbit coupling, masses in compounds of Tl, Pb, Bi, Po or At can be far off, and in our tests on two lead chalcogenides were about four times the measured ones or more."}, "notes": ["A carrier's mass is the harmonic mean over directions.", "The distance to the next band is the least at one k-point, among the states within 0.1 eV of the edge.", "Spin–orbit coupling on its heavy atoms can change the masses markedly.", "Coordinates of k are in the reciprocal axes of the conventional cell.", "The remaining notes are on the crystal's structure and ground state.", "The gap in r²SCAN is typically 20 to 30% too narrow, by our tests."], "caution": "Some of these results are doubtful; see the notes after them.", "values": {"electron_mass_mₑ": 1.0, "electron_masses_by_direction_mₑ": {"in the ab plane": 0.68, "along c": 36}, "electron_density_of_states_mass_mₑ": 2.3, "effective_density_of_conduction_states_at_300_K_per_cm3": 8.5e+19, "conduction_bottom_at": "Γ", "distance_to_the_next_conduction_band_eV": 0.17, "hole_mass_mₑ": 0.58, "hole_masses_by_direction_mₑ": {"in the ab plane": 0.47, "along c": 1.1}, "hole_density_of_states_mass_mₑ": 1.0, "effective_density_of_valence_states_at_300_K_per_cm3": 2.5e+19, "valence_top_at": "zone-boundary point k = (0.5, 0.5, 0)", "distance_to_the_next_valence_band_eV": 0.5}, "structure": {"cell": {"a": 5.679, "c": 8.428}, "sites": [["Pb", "4b", 0, 0.5, 0], ["Zr", "2a", 0, 0, 0.2235], ["Ti", "2a", 0, 0, 0.7208], ["O", "2a", 0, 0, 0.4527], ["O", "2a", 0, 0, 0.9351], ["O", "8c", 0.2427, 0.2427, 0.6829]], "relaxed_in": "r²SCAN", "starting_structure": "an ordered model of a disordered alloy, made by putting other elements into a structure from the Materials Project or the Crystallography Open Database and relaxing it with the learned potential PET-OMat"}, "ground_state": {"method": "r²SCAN", "program": "dft", "energy_above_hull_meV_per_atom": 31, "magnetic_order": "none"}, "notes_on_the_results": {"notes": ["HSE06 puts the conduction bottom at zone-boundary point k = (0, 0, 1), so the electrons' masses may differ from these.", "With spin–orbit coupling the conduction bottom is at a point near k = (0.02, 0.02, 1), so the electrons' masses may differ from these.", "The remaining notes are on the crystal's structure and ground state.", "Another structure of this formula, one from the Materials Project in space group P4mm, lies 10 meV per atom below the crystal."]}, "run_times": {"this_property": ["r²SCAN single point with band energies, 3 runs (10 atoms, 75 k-points): from 6 s (bands at 1 k-point) to 12 s (bands at 62 k-points) on 4 vCPUs (AMD EPYC), summing to 29 s.", "r²SCAN single point with band energies, 4 runs (10 atoms, 75 k-points): from 10 s (bands at 184 k-points) to 15 s (bands at 320 k-points) on 16 vCPUs (AMD EPYC), summing to 48 s.", "BoltzTraP2, band interpolation and Boltzmann transport (10 atoms, 4 bands, 498 irreducible k-points): 15 s on 4 vCPUs (Intel Xeon).", "Together these used 16 vCPU-minutes."]}}